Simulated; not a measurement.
{"formula": "Ge3AsP2", "space_group": "C2/m", "property": "Seebeck coefficient against doping and temperature", "of": {"carriers": "holes"}, "method": {"name": "Boltzmann equation at a constant relaxation time, on HSE06's bands with spin–orbit coupling, as our own script fitted them to its levels and r²SCAN's", "program": "The DFT code and BoltzTraP2 26.3.1", "known_error": "In our tests on 16 doped crystals with gaps under 1 eV in r²SCAN, it missed 66 measured coefficients by 20 μV/K in the median, and nine in ten by under 70. Our checks add no k-points between the lines that a note describes, so a value can occasionally be off by several times what they show, above all where many bands cross near an edge, as in a supercell."}, "notes": ["Each mass is that of one parabolic band with as many holes and the same conductivity or Seebeck coefficient. Those are of the holes alone, and count the undoped crystal's own among them.", "While one sign of carrier conducts, the coefficient depends on how the relaxation time changes with energy, and not on its length. The second set of values has scattering in proportion to the density of states, which in doped crystals missed measurements by more, nearly always falling short, and sometimes had the wrong sign.", "The highest power factor is sought among the dopings of 10¹⁷ to 10²¹ per cm³ that give the coefficient the carriers' own sign, and leave the Fermi level within 0.5 eV of the gap.", "Doping only moves the Fermi level in the static crystal's bands, which is crude at 10²¹ per cm³. Phonon drag and polarons are left out, and whether the crystal can be so doped or so heated isn't calculated."], "caution": "Some of these results are doubtful; see the notes after them.", "structure": {"cell": {"a": 15.792, "b": 3.677, "c": 9.457, "beta": 103.54}, "sites": [["Ge", "4i", 0.0686, 0, 0.0932], ["Ge", "4i", 0.2584, 0, 0.7122], ["Ge", "4i", 0.3699, 0, 0.5701], ["As", "4i", 0.032, 0, 0.3353], ["P", "4i", 0.3371, 0, 0.3158], ["P", "4i", 0.346, 0, 0.9484]], "relaxed_in": "r²SCAN+rVV10", "starting_structure": "a calculated one, made by putting other elements into a structure from the Materials Project or the Crystallography Open Database and relaxing it with the learned potential PET-OMat"}, "values": {"net_doping_per_cm3": [1e+18, 1e+19, 1e+20, 1e+21], "seebeck_coefficient_microvolt_per_K": {"300 K": [457, 262, 98, 14], "600 K": [542, 345, 159, 32], "900 K": [559, 390, 198, 50]}, "seebeck_coefficient_with_scattering_by_density_of_states_microvolt_per_K": {"300 K": [412, 217, 60, -3], "600 K": [502, 306, 133, 3], "900 K": [546, 361, 177, 13]}, "seebeck_coefficient_by_axis_microvolt_per_K": {"best conducting": {"300 K": [450, 255, 92, 12], "600 K": [534, 337, 152, 29], "900 K": [568, 382, 189, 47]}, "second": {"300 K": [496, 300, 127, 17], "600 K": [579, 381, 187, 36], "900 K": [572, 420, 223, 56]}, "third": {"300 K": [439, 240, 35, 22], "600 K": [485, 286, 85, 47], "900 K": [203, 323, 135, 83]}}, "conductivity_over_relaxation_time_1e18_per_ohm_m_s": {"300 K": [0.075, 0.74, 6.5, 43], "600 K": [0.065, 0.64, 5.9, 43], "900 K": [0.061, 0.58, 5.5, 43]}, "conductivity_over_relaxation_time_by_axis_1e18_per_ohm_m_s": {"best conducting": {"300 K": [0.18, 1.8, 15, 80], "600 K": [0.15, 1.5, 13, 81], "900 K": [0.13, 1.3, 12, 81]}, "second": {"300 K": [0.035, 0.36, 4.3, 48], "600 K": [0.041, 0.42, 4.4, 48], "900 K": [0.046, 0.44, 4.5, 47]}, "third": {"300 K": [0.0091, 0.089, 0.58, 1.6], "600 K": [0.0057, 0.055, 0.38, 1.6], "900 K": [0.005, 0.038, 0.29, 1.7]}}, "undoped_seebeck_coefficient_microvolt_per_K": {"600 K": null, "900 K": null}, "undoped_seebeck_coefficient_with_scattering_by_density_of_states_microvolt_per_K": {"600 K": 236, "900 K": 300}, "undoped_seebeck_coefficient_by_axis_microvolt_per_K": {"best conducting": {"600 K": 549, "900 K": null}, "second": {"600 K": -341, "900 K": -256}, "third": {"600 K": -948, "900 K": -747}}, "undoped_conductivity_over_relaxation_time_1e18_per_ohm_m_s": {"600 K": 0.00024, "900 K": 0.015}, "undoped_conductivity_over_relaxation_time_by_axis_1e18_per_ohm_m_s": {"best conducting": {"600 K": 0.00036, "900 K": 0.023}, "second": {"600 K": 0.00021, "900 K": 0.015}, "third": {"600 K": 0.00015, "900 K": 0.0084}}, "undoped_carriers_of_each_sign_per_cm3": {"600 K": 1900000000000000.0, "900 K": 1.3e+17}, "fermi_level_below_the_valence_band_top_eV": {"300 K": [-0.08, -0.01, 0.09, 0.5], "600 K": [-0.21, -0.09, 0.06, 0.49], "900 K": [-0.36, -0.18, 0.03, 0.48]}, "conductivity_mass_in_electron_masses": {"300 K": [0.38, 0.38, 0.43, 0.65], "600 K": [0.43, 0.44, 0.48, 0.65], "900 K": [0.48, 0.48, 0.51, 0.65]}, "seebeck_mass_in_electron_masses": {"300 K": [0.75, 0.75, 0.75, 0.45], "600 K": [0.73, 0.73, 0.71, 0.53], "900 K": [0.69, 0.69, 0.67, 0.57]}, "highest_power_factor_over_relaxation_time_1e10_W_per_m_K2_s": {"300 K": 6.8, "600 K": 15, "900 K": 22}, "doping_at_that_power_factor_per_cm3": {"300 K": 5e+19, "600 K": 1e+20, "900 K": 1e+20}, "seebeck_coefficient_at_that_power_factor_microvolt_per_K": {"300 K": 145, "600 K": 162, "900 K": 167}, "gap_of_these_bands_eV": 1.07}, "ground_state": {"method": "r²SCAN+rVV10", "program": "dft", "energy_above_hull_meV_per_atom": 1, "magnetic_order": "none"}, "notes_on_the_results": {"notes": ["The bands are r²SCAN's, corrected by a fit to HSE06's own levels at 36 k-points. Near the edges the fit misses a point that is left out of it by about 8 meV, on average.", "The bands have a gap of 1.07 eV, against a gap of 0.75 eV in r²SCAN with spin–orbit coupling.", "Within 0.3 eV of their top, the valence bands have maxima at the zone-boundary point k = (1, 0, −0.5) (one valley). Here k is in the reciprocal axes of the conventional cell. Valleys with a barrier of under 15 meV between them count as one. Where two bands cross, the interpolation can make the crossing look like a valley.", "The sums count the calculated bands' states within 1.2 eV of the band edges, with BoltzTraP2's limit on the Fermi function's argument (fd._FD_XMAX) set to 60. For the second set, our script finds the mean squared velocity at each energy in bins of 0.005 meV, on up to eight randomly shifted k-meshes.", "BoltzTraP2 interpolated the bands from 4,593 k-points that symmetry leaves distinct, and misses further points near the edges by about 1 meV. The crystal's lattice planes lie up to 9.2 Å apart, so each k-point near a band edge was put on a line of 16 across the zone, at right angles to those planes. As a check, the sums were repeated with lines of half as many, and with a Fourier series that is smoother from one line to the next, each time with other random shifts. That changes the given tables of Seebeck coefficients and conductivities by 5% or less, with a coefficient's size taken as at least 86 μV/K and at most 500. Any that it changes by over 5%, or doesn't give, is null, as is an axis's coefficient wherever its conductivity is. So is any mass or power factor that rests on one, or itself changes by over 10%, or whose best doping isn't settled.", "The undoped crystal's own electrons and holes change the coefficient by 10 μV/K or more up to 10¹⁸ per cm³ at 900 K, and the second set's often at heavier doping and lower temperature too. Those values hang on the gap, and on giving electrons and holes the same relaxation time.", "The undoped values hang on the gap, and the coefficient above all on the assumption that electrons and holes have the same relaxation time. At 600 K they hold only for a perfect crystal, since a real one's defects can outnumber so few carriers. At 300 K so few carriers cross the gap that they aren't given.", "The values without an axis are for grains of all orientations side by side. In so low a symmetry the axes are the conductivity's principal ones, which are found anew at each doping and temperature. It can conduct under 5% as well along the third as it does at best, so the coefficient there is of little use, and a few carriers of the other sign can set it.", "The remaining notes are on the crystal's structure and ground state.", "At its size, the gap in r²SCAN+rVV10 is typically 20 to 40% too narrow, by our tests, and can be under half the real one."]}, "run_times": {"this_property": ["r²SCAN single point, 2 runs (12 atoms): 6 s (36 k-points) and 15 s (150 k-points) on 4 vCPUs (AMD EPYC).", "r²SCAN single point with band energies, 2 runs (12 atoms, 108 k-points): 9 s (bands at 35 k-points) and 11 s (bands at 138 k-points) on 16 vCPUs (AMD EPYC).", "r²SCAN single point with band energies, 3 runs (12 atoms, 108 k-points): from 12 s (bands at 10 k-points) to 14 s (bands at 24 k-points) on 4 vCPUs (AMD EPYC), summing to 39 s.", "r²SCAN+SOC single point with band energies, 11 runs (12 atoms, 81 k-points): from 15 s (bands at 6 k-points) to 39 s (bands at 86 k-points) on 16 vCPUs, summing to 5.3 min.", "Gaussian-process model of a hybrid's correction to the bands, 3 runs: 2 s each on 4 vCPUs (Intel Xeon), summing to 6 s.", "HSE06+SOC single point with band energies, 2 runs (12 atoms, 15 k-points, light settings): 77 s (bands at 12 k-points) and 2.1 min (bands at 18 k-points) on 16 vCPUs (AMD EPYC).", "r²SCAN+SOC single point with band energies, 37 runs (12 atoms, 81 k-points): from 38 s to 4.6 min (both of those: bands at 109 k-points) on 16 vCPUs (Intel Xeon), summing to 68 min.", "BoltzTraP2, band interpolation and Boltzmann transport, 3 runs (12 atoms, 7 bands): from 76 s (2,313 irreducible k-points) to 5.8 min (4,593 irreducible k-points) on 16 vCPUs, summing to 9.8 min.", "BoltzTraP2, band interpolation and search for valleys (12 atoms, 7 bands, 567 irreducible k-points): 16 s on 4 vCPUs (AMD EPYC).", "Together these used 23 vCPU-hours."]}}